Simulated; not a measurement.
{"formula": "Rb2Cu3NiF12", "space_group": "R-3m", "property": "band gap", "method": {"name": "HSE06, without phonons or spin–orbit coupling", "program": "dft", "known_error": "In our tests HSE06 left no gap in two magnets that are measured to have one of about 1 eV or more."}, "notes": ["The calculation keeps the crystal's symmetry, so it could miss a gap that needs orbitals or charges to order, or atoms to pair.", "The remaining notes are on the crystal's structure and ground state.", "r²SCAN+U can choose the wrong magnetic order, or give one to a crystal that really has none."], "caution": "The crystal's structure or ground state is in some doubt; see the notes after the results.", "values": {"band_gap_eV": 0.0, "sizes_of_the_largest_moments_within_atomic_spheres_μB": {"Ni": 1.74, "Cu": 1.17, "F": 0.16}}, "structure": {"cell": {"a": 7.204, "c": 17.262}, "sites": [["Rb", "6c", 0, 0, 0.3739], ["Cu", "9d", 0.5, 0, 0.5], ["Ni", "3a", 0, 0, 0], ["F", "18h", 0.1299, 0.8701, 0.1876], ["F", "18h", 0.1353, 0.8647, 0.9398]], "relaxed_in": "r²SCAN+U (U = 2.4 eV on Ni)", "starting_structure": "a calculated one from the Alexandria database"}, "ground_state": {"method": "r²SCAN+U", "program": "dft", "energy_above_hull_meV_per_atom": 0, "band_gap_eV": 0.0, "magnetic_order": "ferrimagnetic", "kind_of_order_is_decided_in_this_method": false}, "notes_on_the_results": {"notes": ["It isn't counted as a half-metal in HSE06: the minority spin has a gap of 1.24 eV, but the Fermi level lies at or beyond its upper edge.", "The remaining notes are on the crystal's structure and ground state.", "The magnetic order is undecided, since the lowest states are too close to rank with confidence.", "In its magnetic order, a distortion strains the crystal by up to 1.0% and shifts atoms by up to 0.03 Å, which is averaged out in the structure that is given.", "The ground state's Fermi level lies about 0.4 eV above a gap of about 0.6 eV, with 1 electron between them for every 18 atoms.", "The crystal comes out as a metal with its U, which suits insulators: a U favours moments, and an order of charges or orbitals that would open a gap can be missed."]}, "run_times": {"this_property": ["HSE06 single point with band energies, 2 runs (18 atoms, 4×4×4 k-mesh, bands at 2 k-points, spin-polarised): 87 s to 2.4 min each on 16 vCPUs (Intel Xeon).", "PBEsol+U single point, 2 runs (18 atoms, 2×2×2 k-mesh, spin-polarised): 7 to 8 s each on 4 vCPUs (Intel Xeon).", "PBEsol+U search for the lowest filling of the orbitals (18 atoms, 2×2×2 k-mesh, spin-polarised, light settings): 36 s on 4 vCPUs (Intel Xeon).", "Together these used 65 vCPU-minutes."]}}